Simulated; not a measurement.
{"formula": "PdGeF6", "space_group": "R-3", "property": "lattice thermal conductivity", "of": {"temperature_K": 600}, "method": {"name": "the phonons' Boltzmann equation with three-phonon, four-phonon and isotope scattering but none by spins, and wave-like tunnelling between branches, on forces from r²SCAN", "program": "The DFT code, phono3py 4.13 and FourPhonon 1.3, with our own scripts for the force constants", "known_error": "In our test of r²SCAN near 300 K on 7 crystals with such strongly damped phonons, it was typically a factor of 1.4 from the measured value, and mostly too low. None of those was a metal or a magnet, or held hydrogen."}, "notes": ["The crystal is taken as perfectly ordered, and any mixing of its elements on one kind of site, as in a solid solution, would usually lower the conductivity, and greatly if their masses differ widely.", "The conductivity is a mean over directions, for the perfect lattice as it is at 0 K, whether or not that survives to this temperature.", "The force constants were fitted to the forces in 84 randomly displaced supercells, with Born charges found by perturbation theory with PBEsol+U, on the crystal as relaxed in that, with a U of 3.5 eV on Pd.", "The forces are those of the antiferromagnetic state that was calculated, at 0 K. Heat that the spins carry is left out, and so is their scattering of phonons. That scattering would lower the lattice's part, above all where the spins are disordered. In our test at 300 K, MnF₂, MnO and MnTe, and NiO and Fe₂O₃ with a U, came out at 0.7 to 1.4 times their measured conductivities, but Cr₂O₃ at 3.4 times.", "The strongest bonds set the cubic forces' share, which says little of a loosely held atom.", "The carriers' medians are weighted by the heat that each mode carries, and that of the free path needn't be the product of the other two. These medians follow whichever modes still carry the heat, so more scattering can raise them.", "Branches are counted from the lowest at each wavevector.", "The phonons' mesh has 1,089 wavevectors, and a listed mode's share of the heat is that of all its equivalent wavevectors together. The modes nearest Γ also stand for the longer waves that the mesh misses, so their shares, and those of the lowest frequencies, depend on the mesh. The four-phonon rates are sampled at random, so the lifetime and share of a mode that is scattered mostly that way can be far off.", "Tunnelling between branches is in the conductivity, and is left out of the shares of the heat and of the medians.", "The heat capacity and the diffusivity too are the vibrations' alone.", "Wavevectors q are in the reciprocal axes of the conventional cell.", "The remaining notes are on the crystal's structure and ground state.", "r²SCAN can choose the wrong magnetic order, or give one to a crystal that really has none."], "caution": "Some of these results are doubtful; see the notes after them.", "structure": {"cell": {"a": 5.009, "c": 13.786}, "sites": [["Pd", "3a", 0, 0, 0], ["Ge", "3b", 0, 0, 0.5], ["F", "18f", -0.0012, 0.2935, 0.5754]], "relaxed_in": "r²SCAN", "starting_structure": "a calculated one, made by putting other elements into a structure from the Materials Project or the Crystallography Open Database and relaxing it with the learned potential PET-OMat"}, "values": {"conductivity_W_per_m_K": 3.5, "conductivity_by_axis_W_per_m_K": {"a": 3.2, "b": 3.2, "c": 4.1}, "isotopically_pure_conductivity_W_per_m_K": 3.5, "conductivity_in_100_nm_grains_W_per_m_K": 2.7, "conductivity_by_axis_within_one_100_nm_grain_W_per_m_K": {"a": 2.5, "b": 2.5, "c": 3.2}, "frequency_below_which_heat_is_carried_in_100_nm_grains_cm-1": {"50%": 53, "90%": 133}, "percent_of_heat_by_the_lowest_three_branches_in_100_nm_grains": 87, "lattice_thermal_diffusivity_mm2_per_s": 1.1, "isochoric_heat_capacity_MJ_per_m3_K": 3.13, "heat_carriers": {"median_free_path_nm": 18, "median_speed_km_per_s": 3.1, "median_lifetime_ps": 5.9, "percent_of_heat_capacity_that_carries_half_the_heat": 0.9}, "frequency_below_which_heat_is_carried_cm-1": {"50%": 45, "90%": 105}, "percent_of_heat_by_frequency_cm-1": {"0 to 20": 10, "20 to 40": 34, "40 to 60": 23, "60 to 80": 17, "80 to 100": 5, "100 to 120": 1, "120 to 140": 2, "140 to 160": 1, "160 to 180": 1, "over 180": 5}, "percent_of_heat_by_branch": {"1": 42, "2": 33, "3": 15, "4": 2, "5": 1, "6": 1, "7 to 24": 6}, "modes_that_carry_the_most_heat": [{"branch": 1, "at": "q = (1/11, 0, 0)", "equivalent_wavevectors": 6, "frequency_cm-1": 14, "speed_km_per_s": 3.4, "lifetime_ps": 53, "percent_of_heat": 7.2}, {"branch": 2, "at": "q = (1/11, 0, 0)", "equivalent_wavevectors": 6, "frequency_cm-1": 21, "speed_km_per_s": 4.5, "lifetime_ps": 21, "percent_of_heat": 5.1}, {"branch": 3, "at": "q = (1/11, 0, 0)", "equivalent_wavevectors": 6, "frequency_cm-1": 28, "speed_km_per_s": 4.8, "lifetime_ps": 15, "percent_of_heat": 4.2}, {"branch": 2, "at": "q = (0, 1/11, 1/3)", "equivalent_wavevectors": 6, "frequency_cm-1": 25, "speed_km_per_s": 3.6, "lifetime_ps": 18, "percent_of_heat": 2.9}, {"branch": 1, "at": "q = (1/11, 1/11, 0)", "equivalent_wavevectors": 6, "frequency_cm-1": 21, "speed_km_per_s": 2.8, "lifetime_ps": 26, "percent_of_heat": 2.0}, {"branch": 1, "at": "q = (0, 1/11, 1/3)", "equivalent_wavevectors": 6, "frequency_cm-1": 18, "speed_km_per_s": 2.1, "lifetime_ps": 33, "percent_of_heat": 1.9}, {"branch": 2, "at": "q = (1/11, 0, 1/3)", "equivalent_wavevectors": 6, "frequency_cm-1": 36, "speed_km_per_s": 4.3, "lifetime_ps": 7.3, "percent_of_heat": 1.6}, {"branch": 1, "at": "q = (2/11, 0, 0)", "equivalent_wavevectors": 6, "frequency_cm-1": 27, "speed_km_per_s": 3.2, "lifetime_ps": 16, "percent_of_heat": 1.6}], "heat_capacity_weighted_anharmonic_linewidth_percent_of_frequency": 5.6, "cubic_forces_at_classical_thermal_displacements_percent_of_harmonic": 25, "four_phonon_percent_of_heat_carrying_phonons_scattering": 26, "tunnelling_percent_of_conductivity": 12}, "ground_state": {"method": "r²SCAN", "program": "dft", "energy_above_hull_meV_per_atom": 0, "magnetic_order": "antiferromagnetic"}, "notes_on_the_results": {"notes": ["The conductivity would be 33% higher without four-phonon scattering, and 1% higher in the relaxation-time approximation.", "Our own correction for the longest sound waves, which phono3py's mesh samples poorly, gives 11% of the conductivity.", "The grains' walls are taken to scatter every phonon. The conductivity in grains includes 0.40 W/(m K) of tunnelling, which was calculated again with the walls' scattering added to the modes' widths. The values by axis within one grain include tunnelling.", "Tunnelling isn't calculated again for the mean values without four-phonon scattering and with one isotope of each element, but is held at 0.40 W/(m K).", "By the fitted force constants, the lowest optical mode at Γ is 137 cm⁻¹, with 100% of its kinetic energy on F; and the lowest mode of the waves that double the cell, at q = (0, 1/2, 1), is 68 cm⁻¹, with 46% of its kinetic energy on Pd, 30% on F and 25% on Ge. A mode can be low because its atoms are heavy, so these shares needn't show which atom is held most loosely.", "At 600 K its phonons are strongly damped. Heat then also shifts their frequencies, which is left out, and can change the value by a third or more.", "A separate calculation of its harmonic spectrum, by frozen waves, found no imaginary mode at its own wavevectors.", "The remaining notes are on the crystal's structure and ground state.", "Without a U, the gap in r²SCAN of a compound with moments on an open d shell can be several times too narrow."]}, "run_times": {"this_property": ["Drawing of randomly displaced supercells: 3 s on 4 vCPUs (Intel Xeon).", "r²SCAN single point, 88 runs (spin-polarised): from 10 s (48 atoms, 6 k-points) to 38 s (80 atoms, 6 k-points) on 16 vCPUs (AMD EPYC), summing to 28 min.", "PBEsol+U single point (16 atoms, 49 k-points, spin-polarised): 8 s on 4 vCPUs (AMD EPYC).", "PBEsol+U single point (16 atoms, 242 k-points, spin-polarised): 7 s on 16 vCPUs (AMD EPYC).", "PBEsol+U relaxation (16 atoms, 49 k-points, spin-polarised, 7 steps): 8 s on 16 vCPUs (AMD EPYC).", "PBEsol+U single point with band energies, 2 runs (16 atoms, 242 k-points, spin-polarised): 8 s (bands at 14 k-points) and 11 s (bands at 48 k-points) on 16 vCPUs (AMD EPYC).", "PBEsol+U DFPT permittivity and Born charges with their ground state (16 atoms, 81 k-points, further k-points of its own for the field's response, spin-polarised): 19 s on 16 vCPUs (AMD EPYC).", "phono3py and FourPhonon, phonon Boltzmann transport with three-phonon scattering and randomly sampled four-phonon processes, after a fit of force constants to given forces (8 atoms, 1,089 three-phonon q-points): 3.2 min on 16 vCPUs (AMD EPYC).", "Together these used 8.5 vCPU-hours."]}}